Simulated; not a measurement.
{"formula": "AgAlTeS", "space_group": "I2_12_12_1", "property": "band gap under pressure", "method": {"name": "r²SCAN+rVV10, from cells of slightly less and more volume with the shape and atoms relaxed, at 0 K", "program": "dft", "known_error": "In our tests of r²SCAN on nine mostly stiff crystals without moments, the gap's dE/d ln V was on average 1.0 eV from the measured one and its dE/dP 7 meV per GPa, though a soft crystal's error per GPa can be many times that."}, "notes": ["The slopes leave out spin–orbit coupling, which can change them.", "The remaining notes are on the crystal's structure and ground state.", "r²SCAN+rVV10 puts Cu's and Ag's filled d levels too high, so such a compound's gap is typically 0.6 to 1.1 eV too narrow, and can close."], "caution": "Some of these results are doubtful; see the notes after them.", "structure": {"cell": {"a": 5.844, "b": 6.264, "c": 11.018}, "sites": [["Ag", "4c", 0, 0.25, 0.0933], ["Al", "4c", 0, 0.25, 0.6125], ["Te", "4a", 0.2596, 0, 0.25], ["S", "4b", 0.25, 0.5547, 0]], "relaxed_in": "r²SCAN+rVV10", "starting_structure": "a calculated one from the Open Quantum Materials Database"}, "values": {"gap_slope_with_pressure_meV_per_GPa": 3.9, "gap_slope_with_log_volume_eV": -0.21, "least_direct_gap_slope_with_log_volume_eV": -1.59, "hydrostatic_bulk_modulus_GPa": 53.8}, "ground_state": {"method": "r²SCAN+rVV10", "program": "dft", "energy_above_hull_meV_per_atom": 66, "band_gap_eV": 1.44, "band_gap_with_spin_orbit_eV": 1.42, "magnetic_order": "none"}, "notes_on_the_results": {"notes": ["With 2% less and more volume (steps of 0.02 in ln V), and the shape and atoms relaxed, the pressure changes by +1.12 and −1.03 GPa, which is a bulk modulus of 53.8 GPa. Each 1% of volume changes a by 0.45%, b by 0.18% and c by 0.37%.", "The r²SCAN+rVV10 gap changes by +3 meV when squeezed and by −5 meV when stretched, so dE/d ln V is −0.21 eV and dE/dP is 3.9 meV per GPa.", "The least direct gap changes by +33 meV when squeezed and by −31 meV when stretched, so its dE/d ln V is −1.59 eV and its dE/dP is 29.6 meV per GPa.", "Its elastic constants didn't settle whether the structure is mechanically stable, and these results are for it with its symmetry kept.", "A slope of under 1 eV in the volume is within the method's error, so even its sign is unsure."]}, "run_times": {"this_property": ["r²SCAN+rVV10 relaxation in a fixed cell, 8 runs (8 atoms, 200 k-points): from 9 s (2 steps) to 22 s (5 steps) on 16 vCPUs (AMD EPYC), summing to 1.9 min.", "r²SCAN+rVV10 single point with band energies, 3 runs (8 atoms, 48 k-points): from 18 s (bands at 35 k-points) to 21 s (bands at 55 k-points) on 4 vCPUs (AMD EPYC), summing to 57 s.", "Together these used 35 vCPU-minutes."]}}